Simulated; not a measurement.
{"formula": "K2AgNiBr6", "space_group": "I4/m", "property": "relaxed structure and formation energy", "method": {"name": "r²SCAN+U+rVV10 (U = 2.4 eV on Ni)", "program": "dft", "known_error": "On oxides and halides with a U in our tests, it missed measured formation enthalpies by 0.03 eV per atom and volumes by 2% on average. Its competing phases and elements may have used any of our builds. Put on one zero, their energies agreed within 0.13 meV per atom in nine of ten, but about one magnetic run in fifty ended in another state."}, "notes": ["A learned potential took the relaxation's first steps, and DFT finished it. No distortion of lower symmetry was looked for, except any that an order of spins or orbitals brings, so the crystal may be unstable against one.", "The hull is built from a list of measured and predicted phases of these elements, in the same method. Most of those were relaxed by a learned potential and then loosely by DFT, which in a few left the potential's cell as it was.", "The energies of the metals with a U, and of O₂, F₂ and Cl₂, each have a shift that is fitted to measured formation enthalpies.", "The states at the Fermi level are averaged over about 0.1 eV.", "A label such as Br1 counts that element's sites, in the structure's order.", "The formation energy is relative to bcc K, fcc Ag, Ni's fitted energy and solid Br₂.", "Our list of phases has no other structure of this formula, so none was compared.", "r²SCAN+U+rVV10 can choose the wrong magnetic order, or give one to a crystal that really has none.", "With a U, an order of the d orbitals can distort a crystal far more than it really does."], "caution": "Some of these results are doubtful; see the notes after them.", "values": {"formation_energy_eV_per_atom": -1.06, "energy_above_hull_meV_per_atom": 42, "band_gap_eV": 0.0, "states_at_fermi_level_per_eV_per_atom": 0.09, "unenhanced_sommerfeld_coefficient_mJ_per_K2_per_mol_of_atoms": 0.22, "density_g_per_cm3": 4.33, "volume_Å3_per_atom": 27.8, "magnetic_order": "ferromagnetic", "kind_of_order_is_decided_in_this_method": false, "net_moment_μB_per_formula_unit": 1.0, "dimensions_of_bonding": 3, "is_polar": false, "nearest_neighbours_Å": {"Ni–Br": 2.51, "Ag–Br": 2.62, "K–Br": 3.35}, "neighbours": {"K": "8 Br (4 at 3.35 and 4 at 3.56 Å) [4 more Br at 4.16 Å]", "Ag": "6 Br (4 at 2.62 and 2 at 2.99 Å) [AgBr₆ octahedron, uneven bonds]", "Ni": "6 Br (2 at 2.51 and 4 at 2.55 Å) [NiBr₆ octahedron]", "Br1": "1 Ni at 2.51 Å, 1 Ag at 2.99 Å (Ni–Br–Ag 180°) and 4 K at 3.56 Å", "Br2": "1 Ni at 2.55 Å, 1 Ag at 2.62 Å (Ni–Br–Ag 153°) and 2 K at 3.35 Å"}, "lowest_mixture_of_other_formulas": [{"formula": "KAgBr3", "space_group": "Pnma", "share_of_atoms": 0.5, "formation_energy_eV_per_atom": -1.013, "structure_is_from": "Alexandria"}, {"formula": "NiBr2", "space_group": "R-3m", "share_of_atoms": 0.3, "formation_energy_eV_per_atom": -0.666, "structure_is_from": "the Materials Project"}, {"formula": "KBr", "space_group": "Fm-3m", "share_of_atoms": 0.2, "formation_energy_eV_per_atom": -1.979, "structure_is_from": "the Materials Project"}], "energy_above_that_mixture_meV_per_atom": 42}, "structure": {"cell": {"a": 7.107, "c": 11.008}, "sites": [["K", "4d", 0, 0.5, 0.25], ["Ag", "2a", 0, 0, 0], ["Ni", "2b", 0, 0, 0.5], ["Br", "4e", 0, 0, 0.2719], ["Br", "8h", 0.1938, 0.3132, 0]], "relaxed_in": "r²SCAN+U+rVV10 (U = 2.4 eV on Ni)", "before_relaxation": {"source": "a calculated one from the Open Quantum Materials Database", "space_group": "R-3", "cell": {"a": 7.505, "c": 17.624}, "sites": [["K", "6c", 0, 0, 0.2497], ["Ag", "3a", 0, 0, 0], ["Ni", "3b", 0, 0, 0.5], ["Br", "18f", 0.0219, 0.4551, 0.2476]]}}, "notes_on_the_results": {"notes": ["The crystal's relaxation began in space group R-3 with 10 atoms in the primitive cell, and didn't keep that symmetry, though it ended within 0.03 Å of some that it had lacked.", "Through its 6 Br, Ag shares corners with 6 Ni. Through its 6 Br, Ni shares corners with 6 Ag. That count leaves out K.", "The magnetic order is undecided, since the lowest states are too close to rank with confidence.", "Occupations of the d shells' natural orbitals, out of 1 for each spin, with U = 2.4 eV on Ni: Ni, majority 1.00 × 3, 0.98 × 2 and minority 1.00 × 3, 0.24, 0.21.", "The electrons with a U may settle in several states, and this is the lowest that a search found in this cell. The orbitals with a U have less symmetry than the starting structure, and the atoms were free to follow.", "It has no gap, as the valence and conduction bands overlap, by at least 0.22 eV.", "The crystal comes out as a metal with its U, which suits insulators: a U favours moments, and an order of charges or orbitals that would open a gap can be missed."]}, "run_times": {"relaxation_and_ground_state": ["The learned potential PET-OMat, first guess at the structure, which DFT may not use (10 atoms): 8 s on 4 vCPUs (AMD EPYC).", "r²SCAN+U+rVV10 single point, 6 runs (10 atoms): from 10 s (4×4×4 k-mesh, light settings) to 22 s (50 k-points, spin-polarised) on 4 vCPUs (Intel Xeon), summing to 1.8 min.", "r²SCAN+U+rVV10 single point, 19 runs (spin-polarised): from 6 s (20 atoms, 12 k-points, light settings) to 65 s (10 atoms, 7×7×7 k-mesh) on 16 vCPUs, summing to 7.7 min.", "r²SCAN+U+rVV10 search for the lowest filling of the orbitals, 3 runs (spin-polarised, light settings): from 44 s (10 atoms, 2×2×2 k-mesh) to 81 s (20 atoms, 4 k-points) on 4 vCPUs (Intel Xeon), summing to 3.0 min.", "r²SCAN+U+rVV10 relaxation, 12 runs (spin-polarised): from 18 s (10 atoms, 5×5×5 k-mesh, 4 steps) to 3.2 min (20 atoms, 150 k-points, 6 steps) on 16 vCPUs, summing to 19 min.", "r²SCAN+U+rVV10 single point with band energies, 5 runs (10 atoms, 7×7×7 k-mesh, spin-polarised): from 20 s (bands at 67 k-points) to 1.9 min (bands at 454 k-points) on 16 vCPUs, summing to 5.3 min.", "Together these used 8.8 vCPU-hours."]}}